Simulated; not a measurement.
{"formula": "YNi2Zn4", "space_group": "P4_2/mnm", "property": "relaxed structure and formation energy", "method": {"name": "r²SCAN", "program": "dft", "known_error": "On alloys and other crystals with few anions or none in our tests, it missed measured formation enthalpies by 0.05 eV per atom and volumes by 1.5% on average. Its competing phases and elements may have used any of our builds. Put on one zero, their energies agreed within 0.13 meV per atom in nine of ten, but about one magnetic run in fifty ended in another state."}, "notes": ["A learned potential took the relaxation's first steps, and DFT finished it. No distortion of lower symmetry was looked for, except any that an order of spins or orbitals brings, so the crystal may be unstable against one.", "The hull is built from a list of measured and predicted phases of these elements, in the same method. Most of those were relaxed by a learned potential and then loosely by DFT, which in a few left the potential's cell as it was.", "In our tests the cohesive energies of 22 transition metals missed by 0.4 eV per atom on average, and a compound carries its elements' errors in proportion.", "The states at the Fermi level are averaged over about 0.1 eV.", "The formation energy is relative to hcp Y (ferromagnetic in r²SCAN, unlike the real metal; the moments lower that metal by about 40 meV per Y atom), ferromagnetic fcc Ni and hcp Zn.", "Our list of phases has no other structure of this formula, so none was compared."], "structure": {"cell": {"a": 7.201, "c": 4.031}, "sites": [["Y", "2a", 0, 0, 0], ["Ni", "4f", 0.2769, 0.2769, 0], ["Zn", "8i", 0.1533, 0.5935, 0]], "relaxed_in": "r²SCAN", "before_relaxation": {"source": "a guess, made by putting other elements into a known structure and scaling its cell", "space_group": "P4_2/mnm", "cell": {"a": 7.363, "c": 4.026}, "sites": [["Y", "2a", 0, 0, 0], ["Ni", "4f", 0.2736, 0.2736, 0], ["Zn", "8i", 0.1548, 0.5894, 0]]}}, "values": {"formation_energy_eV_per_atom": -0.341, "energy_above_hull_meV_per_atom": 44, "cohesive_energy_eV_per_atom": 3.1, "band_gap_eV": 0.0, "states_at_fermi_level_per_eV_per_atom": 0.4, "unenhanced_sommerfeld_coefficient_mJ_per_K2_per_mol_of_atoms": 0.95, "density_g_per_cm3": 7.43, "volume_Å3_per_atom": 14.93, "magnetic_order": "none", "dimensions_of_bonding": 3, "is_polar": false, "nearest_neighbours_Å": {"Ni–Zn": 2.45, "Y–Ni": 2.82}, "neighbours": {"Y": "6 Ni (2 at 2.82 and 4 at 3.04 Å) and 12 Zn (4 at 3.13 and 8 at 3.28 Å)", "Ni": "6 Zn (2 at 2.45 and 4 at 2.46 Å) and 3 Y (1 at 2.82 and 2 at 3.04 Å)", "Zn": "3 Ni (1 at 2.45 and 2 at 2.46 Å), 6 Zn (1 at 2.58, 1 at 2.59 and 4 at 2.72 Å) and 3 Y (1 at 3.13 and 2 at 3.28 Å) [1 more Ni at 3.24 Å]"}, "lowest_mixture_of_other_formulas": [{"formula": "YNi2Zn3", "space_group": "P6/mmm", "share_of_atoms": 0.667, "formation_energy_eV_per_atom": -0.407, "structure_is_by_analogy": true}, {"formula": "Y2Ni3Zn14", "space_group": "R-3m", "share_of_atoms": 0.302, "formation_energy_eV_per_atom": -0.35, "structure_is_from": "our own calculations"}, {"formula": "NiZn", "space_group": "P4/mmm", "share_of_atoms": 0.032, "formation_energy_eV_per_atom": -0.254, "structure_is_from": "the Materials Project"}], "energy_above_that_mixture_meV_per_atom": 44}, "notes_on_the_results": {"notes": ["No lower state came from starting with parallel or opposed spins."]}, "run_times": {"relaxation_and_ground_state": ["The learned potential PET-OMat, first guess at the structure, which DFT may not use (14 atoms): 11 s on 4 vCPUs (Intel Xeon).", "r²SCAN single point, 9 runs (14 atoms): from 12 s (192 k-points, light settings) to 45 s (160 k-points, spin-polarised, light settings) on 4 vCPUs, summing to 4.1 min.", "r²SCAN single point, 3 runs (28 atoms, spin-polarised, light settings): from 19 s (80 k-points) to 22 s (96 k-points) on 16 vCPUs (AMD EPYC), summing to 62 s.", "r²SCAN relaxation, 2 runs (14 atoms): 10 s (225 k-points, 5 steps) and 14 s (400 k-points, 4 steps) on 16 vCPUs (Intel Xeon).", "r²SCAN single point with band energies (14 atoms, 216 k-points, bands at 128 k-points): 13 s on 16 vCPUs (AMD EPYC).", "Together these used 44 vCPU-minutes."]}}